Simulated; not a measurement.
{"material": "amorphous Sc₀.₆Hf₀.₄O₁.₇ on 4H-SiC", "family": "amorphous insulators on GaN and silicon carbide", "design": {"channel": "4H-SiC", "host": "Sc", "guest": "Hf", "share": 0.4, "nitrogen": 0}, "what": "one cell of amorphous Sc₀.₆Hf₀.₄O₁.₇", "formula": "Hf16Sc24O68", "method": "Quenched from the melt with the learned potential PET-MAD, which also gave the vibrations, and relaxed with its cell in r²SCAN (our DFT code). The gap with vibrations is from one snapshot, so its difference from the gap at rest is noisy. A gap is at Γ. It passes over one filled level for every 20 anions, and up to as many empty ones that are spread over fewer than ten atoms. The optical permittivity is from r²SCAN in VASP.", "check_against_measurements": {"summary": "Barriers for holes were compared with 18 photoemission values from three groups, mostly of simple oxides on GaN. A change of insulator within one group's values was 0.63 eV off, against 1.03 eV for predicting no change, but among the metal oxides alone it was hardly better than predicting no change. Barriers for electrons failed the same check (1.6 eV off, no better than no change), and oxynitrides, the interface's own dipole and the other properties are unchecked.", "properties": {"barrier for holes": {"bar": "missed, with an error in a change of 0.63 eV, where 0.5 was allowed and predicting no change gives 1.03", "least_change_taken_as_resolved": "0.65 eV"}}, "failed": {"barrier for electrons": "an error in a change of 1.63 eV, against a bar of 0.50 and 1.60 for predicting no change"}}, "known_limit": "Against 12 measured cases on GaN and SiC, ten of this method's conduction edges were within about 0.8 eV, as often high as low. MgO's was about 3 eV too low, and that of an oxide of Al and Ti 1.5 eV too high. So a change in the barrier for electrons between insulators was no better than predicting none.", "caveats": ["By our own rule, a cell is partly crystallised if its cations' strongest Bragg peak is over half a perfect crystal's. Glassy ones have 0.15 to 0.4 of it, and some lie between.", "The hybrid's gaps of these glasses can miss those of real films by about 2 eV either way. Silica's is 9.9 eV against a measured 8.9 (Afanas'ev and Stesmans, 2000), and MgO's barriers on GaN are 2.3 eV for holes and 0.1 for electrons, against a measured 1.2 and 2.8 (Supardan and colleagues, 2019)."], "quench_ps": 14.4, "partly_crystallised": false, "density_g_cm3": 6.219, "optical_permittivity_zz": 4.231, "gap_ev": {"r2scan": 4.501, "hse06": 5.638, "dielectric_dependent_pbe0": 6.267, "dielectric_dependent_pbe0_with_vibrations": 6.023}, "cations": {"Hf": {"anions_around": 6.375, "median_bond_angstrom": 2.094}, "Sc": {"anions_around": 6.333, "median_bond_angstrom": 2.136}}, "largest_force_left_ev_angstrom": 0.021, "structure_from_learned_potential": {"lattice_angstrom": [[11.031, 0.0, 0.0], [0.0, 11.031, 0.0], [0.0, 0.0, 11.031]], "sites_fractional": [["Hf", 0.3393, 0.5209, 0.6402], ["O", 0.9964, 0.042, 0.6052], ["O", 0.9897, 0.8832, 0.8061], ["Hf", 0.1351, 0.9835, 0.7171], ["Sc", 0.1668, 0.607, 0.076], ["O", 0.9554, 0.3309, 0.6089], ["O", 0.5818, 0.9942, 0.5282], ["Sc", 0.8756, 0.536, 0.1751], ["O", 0.5502, 0.1651, 0.3643], ["O", 0.3194, 0.3668, 0.7287], ["O", 0.6895, 0.5183, 0.2283], ["O", 0.4851, 0.4705, 0.4594], ["O", 0.5067, 0.2649, 0.1563], ["O", 0.1958, 0.5733, 0.7245], ["Sc", 0.7154, 0.0717, 0.4131], ["Hf", 0.1174, 0.6449, 0.3928], ["Sc", 0.9423, 0.1091, 0.2698], ["O", 0.2168, 0.8204, 0.762], ["Hf", 0.6073, 0.5587, 0.0686], ["Sc", 0.8399, 0.8252, 0.2682], ["O", 0.8884, 0.7129, 0.1254], ["Hf", 0.3489, 0.1824, 0.7695], ["Sc", 0.1658, 0.4158, 0.84], ["Sc", 0.2345, 0.8599, 0.9532], ["O", 0.8847, 0.9645, 0.1442], ["O", 0.0249, 0.4713, 0.0867], ["O", 0.7514, 0.1283, 0.2398], ["Sc", 0.8518, 0.6876, 0.552], ["O", 0.5758, 0.9668, 0.0888], ["O", 0.6792, 0.4449, 0.75], ["O", 0.7721, 0.0537, 0.753], ["O", 0.4349, 0.8236, 0.5504], ["Sc", 0.5532, 0.2856, 0.4949], ["Hf", 0.6629, 0.5439, 0.4128], ["O", 0.1082, 0.9511, 0.0678], ["Sc", 0.0565, 0.6859, 0.7771], ["O", 0.6921, 0.1912, 0.5841], ["O", 0.5537, 0.1903, 0.8339], ["O", 0.387, 0.9595, 0.321], ["Sc", 0.6355, 0.6156, 0.7463], ["Hf", 0.3945, 0.1496, 0.2579], ["O", 0.6598, 0.8971, 0.3272], ["Hf", 0.3786, 0.5855, 0.3337], ["Sc", 0.6981, 0.2987, 0.2101], ["Sc", 0.8689, 0.1732, 0.6464], ["Sc", 0.7388, 0.0458, 0.0721], ["O", 0.1058, 0.0337, 0.3378], ["Hf", 0.3841, 0.3715, 0.0634], ["O", 0.4124, 0.8351, 0.9159], ["O", 0.217, 0.042, 0.8745], ["Sc", 0.8706, 0.4518, 0.7201], ["Sc", 0.5168, 0.8576, 0.229], ["Hf", 0.5976, 0.0695, 0.6977], ["O", 0.0854, 0.267, 0.9135], ["Sc", 0.0294, 0.9138, 0.4647], ["O", 0.3236, 0.2409, 0.9454], ["O", 0.0905, 0.7231, 0.9537], ["O", 0.0535, 0.799, 0.3058], ["O", 0.2575, 0.5504, 0.4788], ["O", 0.0764, 0.2952, 0.3887], ["O", 0.259, 0.488, 0.9816], ["O", 0.4446, 0.5166, 0.1728], ["O", 0.2635, 0.77, 0.1137], ["O", 0.4067, 0.0065, 0.715], ["O", 0.2073, 0.5355, 0.2463], ["O", 0.0301, 0.2042, 0.1285], ["O", 0.8514, 0.6667, 0.7348], ["O", 0.0337, 0.7277, 0.5406], ["O", 0.7012, 0.3608, 0.3975], ["O", 0.821, 0.5044, 0.5301], ["Sc", 0.404, 0.8173, 0.7301], ["O", 0.8791, 0.3466, 0.2367], ["O", 0.7773, 0.8521, 0.5769], ["Sc", 0.3864, 0.007, 0.5152], ["Sc", 0.8081, 0.8776, 0.7592], ["O", 0.7824, 0.6885, 0.3764], ["O", 0.2039, 0.9589, 0.5432], ["O", 0.5293, 0.6915, 0.3563], ["O", 0.8431, 0.2959, 0.821], ["O", 0.3006, 0.0436, 0.1355], ["O", 0.53, 0.4275, 0.9619], ["O", 0.4525, 0.6302, 0.7243], ["O", 0.4586, 0.1934, 0.6162], ["O", 0.563, 0.7314, 0.1122], ["O", 0.8786, 0.9617, 0.3818], ["O", 0.9877, 0.5241, 0.341], ["Hf", 0.5889, 0.8333, 0.9559], ["Sc", 0.1473, 0.1583, 0.4867], ["O", 0.6053, 0.8659, 0.7646], ["O", 0.7528, 0.2219, 0.0271], ["O", 0.6465, 0.6613, 0.9185], ["O", 0.261, 0.2772, 0.1753], ["Hf", 0.2136, 0.897, 0.2371], ["O", 0.7657, 0.4535, 0.0237], ["Hf", 0.9017, 0.3639, 0.4313], ["Hf", 0.1766, 0.1421, 0.031], ["Sc", 0.0998, 0.3698, 0.2281], ["Hf", 0.6693, 0.3211, 0.8895], ["O", 0.8734, 0.1803, 0.44], ["O", 0.2749, 0.7418, 0.3444], ["O", 0.7724, 0.8945, 0.9486], ["O", 0.0054, 0.5014, 0.8288], ["Hf", 0.6076, 0.8141, 0.4919], ["O", 0.6467, 0.6512, 0.5681], ["O", 0.1981, 0.1599, 0.6693], ["Sc", 0.9514, 0.8494, 0.0123], ["Sc", 0.9314, 0.3235, 0.9944], ["O", 0.3118, 0.1697, 0.4179]]}, "structure_after_r2scan": {"lattice_angstrom": [[10.875, -0.105, -0.051], [-0.105, 11.0, -0.042], [-0.051, -0.042, 11.212]], "sites_fractional": [["Hf", 0.3343, 0.5165, 0.637], ["O", 0.9941, 0.0384, 0.6059], ["O", 0.9912, 0.8827, 0.8088], ["Hf", 0.1365, 0.9808, 0.7154], ["Sc", 0.1711, 0.6063, 0.0766], ["O", 0.9578, 0.3336, 0.6089], ["O", 0.5885, 0.9921, 0.5326], ["Sc", 0.8792, 0.5367, 0.1752], ["O", 0.5443, 0.1544, 0.3708], ["O", 0.3197, 0.3656, 0.7315], ["O", 0.6939, 0.5173, 0.2308], ["O", 0.4827, 0.4668, 0.4559], ["O", 0.5065, 0.269, 0.1672], ["O", 0.1914, 0.5691, 0.7206], ["Sc", 0.7137, 0.0727, 0.4094], ["Hf", 0.1163, 0.6494, 0.3913], ["Sc", 0.9416, 0.1095, 0.2679], ["O", 0.2173, 0.8184, 0.7619], ["Hf", 0.6088, 0.5585, 0.0736], ["Sc", 0.833, 0.8258, 0.2669], ["O", 0.8838, 0.7133, 0.126], ["Hf", 0.3502, 0.1819, 0.773], ["Sc", 0.1675, 0.4156, 0.8396], ["Sc", 0.2369, 0.8608, 0.9519], ["O", 0.8825, 0.9645, 0.1452], ["O", 0.0265, 0.4709, 0.0877], ["O", 0.7476, 0.1302, 0.2385], ["Sc", 0.8534, 0.6865, 0.5523], ["O", 0.5739, 0.9636, 0.088], ["O", 0.68, 0.4516, 0.7566], ["O", 0.7704, 0.0538, 0.7477], ["O", 0.435, 0.8235, 0.5491], ["Sc", 0.5481, 0.2847, 0.491], ["Hf", 0.6626, 0.5419, 0.4121], ["O", 0.1071, 0.9514, 0.0645], ["Sc", 0.0562, 0.6841, 0.7825], ["O", 0.6922, 0.2019, 0.5845], ["O", 0.5523, 0.1955, 0.8314], ["O", 0.3823, 0.9612, 0.3208], ["Sc", 0.6341, 0.6252, 0.7467], ["Hf", 0.3903, 0.1516, 0.2606], ["O", 0.6545, 0.8983, 0.3276], ["Hf", 0.3765, 0.5834, 0.3344], ["Sc", 0.7026, 0.303, 0.204], ["Sc", 0.8713, 0.1739, 0.6443], ["Sc", 0.7368, 0.0473, 0.0725], ["O", 0.1056, 0.0377, 0.3391], ["Hf", 0.3831, 0.3707, 0.0669], ["O", 0.4148, 0.8329, 0.913], ["O", 0.2189, 0.0411, 0.873], ["Sc", 0.8691, 0.4525, 0.72], ["Sc", 0.5115, 0.8572, 0.2262], ["Hf", 0.5976, 0.0813, 0.6921], ["O", 0.0871, 0.2652, 0.9135], ["Sc", 0.0266, 0.9162, 0.4636], ["O", 0.3271, 0.2395, 0.9478], ["O", 0.0919, 0.7221, 0.9562], ["O", 0.0518, 0.8017, 0.3038], ["O", 0.2543, 0.5541, 0.4778], ["O", 0.0798, 0.3017, 0.3915], ["O", 0.2609, 0.4876, 0.9822], ["O", 0.4432, 0.5195, 0.1732], ["O", 0.2687, 0.7751, 0.1134], ["O", 0.4134, 0.0054, 0.7156], ["O", 0.2046, 0.5358, 0.2459], ["O", 0.0275, 0.2013, 0.1249], ["O", 0.8568, 0.6664, 0.7331], ["O", 0.0352, 0.7327, 0.5349], ["O", 0.6998, 0.3578, 0.3929], ["O", 0.8195, 0.5028, 0.5295], ["Sc", 0.4073, 0.8149, 0.7284], ["O", 0.8855, 0.3428, 0.2399], ["O", 0.7823, 0.8509, 0.577], ["Sc", 0.3888, 0.0066, 0.5118], ["Sc", 0.8089, 0.8783, 0.7564], ["O", 0.7796, 0.6938, 0.381], ["O", 0.2051, 0.9607, 0.5426], ["O", 0.5289, 0.6894, 0.3561], ["O", 0.8431, 0.2974, 0.8203], ["O", 0.3008, 0.0449, 0.1353], ["O", 0.5305, 0.4237, 0.9689], ["O", 0.4486, 0.6272, 0.7198], ["O", 0.456, 0.1937, 0.6147], ["O", 0.573, 0.7324, 0.1159], ["O", 0.8755, 0.9632, 0.3783], ["O", 0.9825, 0.5278, 0.3413], ["Hf", 0.5921, 0.8264, 0.9571], ["Sc", 0.1477, 0.1633, 0.4886], ["O", 0.6112, 0.8338, 0.7656], ["O", 0.7531, 0.2222, 0.0243], ["O", 0.6451, 0.6531, 0.9229], ["O", 0.258, 0.2765, 0.1745], ["Hf", 0.2115, 0.8975, 0.2361], ["O", 0.7674, 0.4509, 0.0305], ["Hf", 0.9018, 0.3643, 0.4324], ["Hf", 0.176, 0.1404, 0.0299], ["Sc", 0.0973, 0.3676, 0.2288], ["Hf", 0.6696, 0.3265, 0.8899], ["O", 0.8754, 0.1795, 0.4412], ["O", 0.2763, 0.7423, 0.3397], ["O", 0.7726, 0.8989, 0.9463], ["O", 0.0045, 0.4993, 0.8348], ["Hf", 0.6097, 0.8116, 0.4907], ["O", 0.6465, 0.6481, 0.5671], ["O", 0.1982, 0.1583, 0.6705], ["Sc", 0.9494, 0.8495, 0.0137], ["Sc", 0.9336, 0.3235, 0.9909], ["O", 0.3119, 0.1774, 0.4192]]}, "run_times": ["r²SCAN and HSE06 on the channel's crystal in our DFT code (8 atoms): 8 s on 16 vCPUs (Intel Xeon).", "melt, quench and vibrations of the glass with PET-MAD, 6 runs (108 atoms): 1,511 to 1,806 s each on 4 vCPUs (AMD EPYC).", "r²SCAN relaxation of the glass in our DFT code, 6 runs (108 atoms): 99 to 429 s each on 16 vCPUs (AMD EPYC).", "levels of the glass in our DFT code, once with HSE06 and twice with dielectric-dependent PBE0, 6 runs (108 atoms): 391 to 631 s each on 16 vCPUs (AMD EPYC).", "melt and quench of the insulator on the channel with PET-MAD, 10 runs (280 atoms): 1,026 to 1,794 s each on 16 vCPUs (AMD EPYC, Intel Xeon).", "r²SCAN relaxation of the stack in our DFT code, 10 runs (376 atoms): 230 to 771 s each on 16 vCPUs (AMD EPYC, Intel Xeon)."]}